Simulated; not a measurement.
{"formula": "ZrTi3Co2", "space_group": "Cmcm", "property": "plasma frequency and Fermi velocity", "method": {"name": "r²SCAN", "program": "The DFT code and BoltzTraP2 26.3.1", "known_error": "In our tests on 28 metals, its plasma frequencies missed the measured ones by 13% in the median and were mostly too high, most of all in the magnets Fe and FeSn, at 1.7 and 2.6 times the measured."}, "notes": ["BoltzTraP2 interpolated the bands from 490 irreducible k-points. The sums over the Fermi surface are at 300 K, without spin–orbit coupling. The plasma frequency is Drude's, unscreened. All electrons are taken to have one mean free path λ, which isn't calculated. Correlations that make electrons heavier are left out.", "These are the figures of the magnetic order that is given, and can change much with that order.", "The remaining notes are on the crystal's structure and ground state.", "r²SCAN puts the magnetic metals Cr, Fe and Co too low in energy beside many of their compounds, so one that has been made can seem unstable, most of all where that element is among its competing phases."], "caution": "The crystal's structure or ground state is in some doubt; see the notes after the results.", "values": {"plasma_frequency_eV": 2.2, "rms_fermi_velocity_1e5_m_per_s": 1.89, "resistivity_times_mean_free_path_1e-16_ohm_m2": 20.8, "lowest_plasma_frequency_eV": 2.13, "highest_plasma_frequency_eV": 2.24, "resistivity_times_mean_free_path_along_best_axis_1e-16_ohm_m2": 19.6, "resistivity_times_mean_free_path_along_worst_axis_1e-16_ohm_m2": 21.5, "spin_polarisation_of_current_percent": 12}, "structure": {"cell": {"a": 8.908, "b": 8.003, "c": 5.264}, "sites": [["Zr", "4c", 0, 0.1094, 0.25], ["Ti", "4c", 0, 0.4618, 0.25], ["Ti", "8g", 0.17, 0.7677, 0.25], ["Co", "8e", 0.2616, 0, 0]], "relaxed_in": "r²SCAN", "starting_structure": "a calculated one from the Alexandria database"}, "ground_state": {"method": "r²SCAN", "program": "dft", "energy_above_hull_meV_per_atom": 100, "magnetic_order": "ferrimagnetic"}, "notes_on_the_results": {"notes": ["The plasma frequency is 2.24 eV along b, 2.22 along c and 2.13 along a, with a root mean square of 2.20.", "The resistivity times λ is 19.6 × 10⁻¹⁶ Ω m² along b, 21.4 along a and 21.5 along c, with a harmonic mean of 20.8.", "The mean plasma frequency is 1.65 eV for the majority spin and 1.46 eV for the minority spin, which add in squares. In these sums the two spins have 0.47 and 0.34 states per eV and atom, with root-mean-square velocities of 1.86 and 1.92 × 10⁵ m/s. With one relaxation time, the current's spin polarisation is 12%, in favour of the majority spin.", "The remaining notes are on the crystal's structure and ground state.", "DFT often gives a metal weak moments that the real one lacks, so this one's may not be real."]}, "run_times": {"this_property": ["r²SCAN single point with band energies, 5 runs (12 atoms, 480 k-points, spin-polarised): from 32 s (bands at 80 k-points) to 82 s (bands at 320 k-points) on 16 vCPUs (AMD EPYC), summing to 4.3 min.", "BoltzTraP2, band interpolation and Boltzmann transport, 3 runs (12 atoms, 19 bands): from 5 s (80 irreducible k-points) to 6 s (490 irreducible k-points) on 4 vCPUs (AMD EPYC), summing to 16 s.", "Together these used 71 vCPU-minutes."]}}